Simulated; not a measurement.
{"formula": "Nb3VSn2C2", "space_group": "P3m1", "property": "surface energy and work function", "of": {"face": "(0 0 0 1)", "terminations": ["Sn, with Nb at 2.32 Å, C at 3.47 Å, Nb at 4.62 Å, Sn at 6.96 Å and V at 9.14 Å beneath it as cut", "Nb, with C at 1.15 Å and V at 2.06 Å beneath it as cut"]}, "method": {"name": "r²SCAN on a slab", "program": "dft", "known_error": "In our r²SCAN tests, work functions were 0.2 eV too low on average and up to 0.7 (37 faces of 16 crystals), and five elements' mean surface energies within 21% of measurement; compounds' are untested."}, "notes": ["The surface stress is rough: in our test on one face of a metal, it went from 0.8 to 1.9 N/m with the mesh and the thickness.", "The cut breaks 33.1 Nb–Sn (2.99 Å) bonds per nm², for the two new faces together.", "The slab's two sides differ, so its energy and stress are their means, and any pair of numbers is in the order of the terminations.", "The slab is bare and stoichiometric. A learned potential (PET-OMat) chose its cut and starting positions, from which r²SCAN relaxed it, with its middle held. A reconstruction may have been missed, and no other thickness was tried.", "The values leave out spin–orbit coupling.", "The remaining notes are on the crystal's structure and ground state.", "r²SCAN puts grey tin, the reference for Sn, about 0.1 eV per atom too far below white tin, the metal (against the real difference in Mehl et al., arXiv:2010.07168). So a metal's formation energy can be about 0.1 eV too high for each Sn atom, as our fit to measured intermetallics also finds, with a wide scatter. That changes its energy above the hull only where elemental Sn is a competing phase."], "values": {"mean_surface_energy_J_per_m2": 1.74, "work_function_eV": [4.99, 4.8], "mean_tensile_surface_stress_averaged_over_directions_N_per_m": 3.2, "outer_atoms_move_out_from_slab_middle_A": [{"Sn": 0.2}, {"Nb": -0.03}]}, "structure": {"cell": {"a": 3.234, "c": 13.538}, "sites": [["Nb", "1a", 0, 0, 0], ["Nb", "1a", 0, 0, 0.344], ["Nb", "1b", "1/3", "2/3", 0.514], ["V", "1b", "1/3", "2/3", 0.8476], ["Sn", "1a", 0, 0, 0.6866], ["Sn", "1b", "1/3", "2/3", 0.1725], ["C", "1c", "2/3", "1/3", 0.4291], ["C", "1c", "2/3", "1/3", 0.9149]], "relaxed_in": "r²SCAN", "starting_structure": "a calculated one from the Open Quantum Materials Database", "slab": {"atoms": 8, "thickness_A": 13.5, "surface_cell": {"a": 3.23, "b": 3.23, "gamma": 120.0}}}, "ground_state": {"method": "r²SCAN", "program": "dft", "energy_above_hull_meV_per_atom": 22, "magnetic_order": "none"}, "notes_on_the_results": {"notes": ["Another cut of this face gives 1.73 J/m², as the mean of its two sides."]}, "run_times": {"this_property": ["The learned potential PET-OMat, first guess at the structure, which DFT may not use (8 atoms): 7 s on 4 vCPUs (AMD EPYC).", "The learned potential PET-OMat, screening and relaxations of candidate slabs, 3 runs (at most 112 atoms): from 63 s (1 face) to 4.0 min (14 faces) on 16 vCPUs (AMD EPYC), summing to 6.4 min.", "r²SCAN relaxation in a fixed cell, 2 runs (8 atoms, 144 k-points, cell with vacuum, 4 steps): 27 to 29 s each on 4 vCPUs (Intel Xeon).", "r²SCAN relaxation in a fixed cell, 2 runs (32 atoms, 36 k-points, cell with vacuum): 50 s (5 steps) and 1.7 min (7 steps) on 16 vCPUs (AMD EPYC).", "r²SCAN single point, 5 runs (8 atoms): from 24 s (289 k-points, cell with vacuum) to 3.8 min (1,632 k-points) on 4 vCPUs (Intel Xeon), summing to 9.2 min.", "r²SCAN single point, 2 runs (32 atoms, 68 k-points, cell with vacuum): 42 to 65 s each on 16 vCPUs (AMD EPYC).", "Together these used 3.6 vCPU-hours.", "These runs were for 4 cuts of its faces together."]}}